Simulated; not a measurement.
{"formula": "MgTe", "space_group": "F-43m", "property": "point defect", "of": {"defect": "Sb on Te's site"}, "method": {"name": "HSE06 supercell at one k-point, with the atoms held where r²SCAN+rVV10 left them after a search in PBEsol, and corrected for its size", "program": "VASP 6.6.1, with our DFT code for the band gap and the permittivities, and pydefect 0.10.1 for the correction", "known_error": "Only two deep acceptors' levels were checked, which were 0.06 and 0.13 eV deeper than measured."}, "notes": ["Charges from +3 to −1 were calculated, in a supercell of 54 atoms whose images lie 13.7 Å apart. There, at one mean-value k-point, away from Γ, VASP relaxed 17 defect structures with PBEsol, and then, with r²SCAN+rVV10, the best at each charge that the defect held. A relaxation stops, often at its first step in the second functional, once it is predicted to gain under 4 meV more in the first or 8 meV in the second, and that gain is counted. One that runs out of steps may have up to 50 meV left. The size correction (after Kumagai and Oba) uses a static permittivity of 7.2.", "Only the nearest neighbours are listed, so longer bonds may be left out.", "The remaining notes are on the crystal's structure and ground state.", "The gap in r²SCAN+rVV10 is typically 20 to 30% too narrow, by our tests.", "With spin–orbit coupling a gap in r²SCAN+rVV10 is usually too narrow, so it needn't be nearer the real one than the gap without."], "caution": "Some of these results are doubtful; see the notes after them.", "structure": {"cell": {"a": 6.441}, "sites": [["Mg", "4a", 0, 0, 0], ["Te", "4c", 0.25, 0.25, 0.25]], "relaxed_in": "r²SCAN+rVV10", "starting_structure": "a calculated one from the Open Quantum Materials Database"}, "values": {"host_band_gap_eV": 3.33, "stable_charges": [3, 1, 0, -1], "further_charges_may_be_stable": true, "transition_levels": [{"charges": "+3/+1", "above_valence_band_eV": 0.08, "below_conduction_band_eV": 3.26}, {"charges": "+1/0", "above_valence_band_eV": 0.73, "below_conduction_band_eV": 2.6}, {"charges": "0/-1", "above_valence_band_eV": 1.21, "below_conduction_band_eV": 2.12}]}, "ground_state": {"method": "r²SCAN+rVV10", "program": "our DFT code", "energy_above_hull_meV_per_atom": 0, "magnetic_order": "none"}, "notes_on_the_results": {"notes": ["VASP then ran HSE06 on five of the defect's structures and on the perfect cell, with the atoms held. Those are the states that were stable in r²SCAN or might become so, and the hybrid hasn't tested any other charge. The valence-band top is the perfect cell's highest level, moved by r²SCAN's step from its k-point to the true top, and the gap of 3.3 eV is HSE06's by our DFT code. These values leave out spin–orbit coupling, which narrows the ground state's gap by 0.26 eV.", "As the Fermi level rises through the gap, the defect's charge goes from +3 to +1, then 0, then −1. (+3/+1) lies 0.08 eV above the valence-band top and 3.26 eV below the conduction-band bottom. It takes more than one electron at once, but there the charge +2 lies 0.06 eV higher, so near that a negative U isn't shown. (+1/0) lies 0.73 eV above the valence-band top and 2.60 eV below the conduction-band bottom. (0/−1) lies 1.21 eV above the valence-band top and 2.12 eV below the conduction-band bottom.", "Counting from the valence-band top, the study from r²SCAN+rVV10's energies, in the same gap, has (+2/+1) at 0.05 eV; (+1/0) at 0.57 eV; (0/−1) at 1.27 eV.", "At a charge of −1, it has 4 Mg at 2.70 Å, where Te had 4 Mg at 2.79 Å. At a charge of 0, with one unpaired electron and 62% of the atoms' spin on one Sb, it has 4 Mg at 2.76 to 2.87 Å, where Te had 4 Mg at 2.79 Å. At a charge of +1, it has 4 Mg at 2.80 to 3.01 Å and 1 Te at 2.89 Å, where Te had 4 Mg at 2.79 Å, and lies 0.6 Å off the site, and one Te atom has moved 1.2 Å towards the defect's site. At a charge of +3, it has 2 Mg at 2.86 to 2.98 Å and 2 Te at 2.89 to 2.92 Å, where Te had 4 Mg at 2.79 Å (of which 2 Mg are now 3.77 to 5.02 Å away), and lies 1.6 Å off the site, and 2 Mg atoms have moved 0.8 to 1.0 Å away from the defect's site.", "That near the valence-band top, and at so high a charge, (+3/+1) may not lie in the gap at all, given the error of the correction for the cell's size.", "HSE06 often makes so wide a gap too narrow, by a few tenths of an eV or, in the widest, by over 2 eV, so levels may lie further from one edge or both than is given, and one just inside the true gap may be missed."]}, "run_times": {"this_property": ["Our DFT code, r²SCAN single point, 2 runs (2 atoms): 3 s (5×5×5 k-mesh) and 4 s (8×8×8 k-mesh) on 4 vCPUs (Intel Xeon).", "Our DFT code, r²SCAN single point with band energies, 3 runs (2 atoms): from 3 s (5×5×5 k-mesh, bands at 11 k-points) to 6 s (7×7×7 k-mesh, bands at 4 k-points) on 4 vCPUs, summing to 13 s.", "Our DFT code, HSE06 single point (2 atoms, 4×4×4 k-mesh): 6 s on 16 vCPUs (AMD EPYC).", "Our DFT code, r²SCAN DFPT Γ-point phonons, permittivity and Born charges with their ground state (2 atoms, 5×5×5 k-mesh, further k-points of its own for the field's response): 11 s on 4 vCPUs (AMD EPYC).", "pydefect, finite-size charge corrections, 22 runs: 2 to 3 s each on 4 vCPUs, summing to 45 s.", "Its runs, timed or not, include those on the perfect crystal, and the semilocal search for the defect's structures."]}}